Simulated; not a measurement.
{"formula": "MgF2", "space_group": "P4_2/mnm", "property": "point defect", "of": {"defect": "F vacancy"}, "method": {"name": "r²SCAN supercell at one k-point, searched from several starting structures in PBEsol, corrected for its size, and set against HSE06's band edges", "program": "VASP 6.6.1, with our DFT code for the band edges and the permittivity, and pydefect 0.10.1 for the correction", "known_error": "Seven anion vacancies' levels were 0.6 eV from measured ones on average; formation energies were 0.5 eV off for Schottky and Frenkel pairs, nearly all in halides, and a like calculation of neutral oxygen vacancies was 0.8 eV off."}, "notes": ["Charges from +1 to −1 were calculated, in a supercell of 78 atoms whose images lie 9.7 Å apart. There, at one mean-value k-point, away from Γ, VASP relaxed six defect structures with PBEsol, and then, with r²SCAN, the best at each charge that the defect held. A relaxation stops, often at its first step in the second functional, once it is predicted to gain under 4 meV more in the first or 8 meV in the second, and that gain is counted. One that runs out of steps may have up to 50 meV left. The size correction (after Kumagai and Oba) uses a static permittivity of 4.6 to 5.4 by axis.", "The remaining notes are on the crystal's structure and ground state.", "The gap of a halide in r²SCAN is typically 25 to 35% too narrow, by our tests."], "caution": "Some of these results are doubtful; see the notes after them.", "structure": {"cell": {"a": 4.622, "c": 3.046}, "sites": [["Mg", "2a", 0, 0, 0], ["F", "4f", 0.303, 0.303, 0]], "relaxed_in": "r²SCAN", "starting_structure": "a calculated one from the Materials Project"}, "values": {"host_band_gap_eV": 9.47, "stable_charges": [1, 0, -1], "transition_levels": [{"charges": "+1/0", "above_valence_band_eV": 6.97, "below_conduction_band_eV": 2.5}, {"charges": "0/-1", "above_valence_band_eV": 8.29, "below_conduction_band_eV": 1.18}], "formation_energy_with_fermi_level_at_valence_band_top_eV": {"+1": -5.43, "0": 1.54, "-1": 9.84}, "formation_energy_with_fermi_level_in_mid_gap_eV": -0.69, "growth_for_these_energies": {"favours_the_defect": "most", "chemical_potentials_from_elements_at_0_K_eV": {"F": -5.75}, "in_equilibrium_with": ["elemental Mg"]}, "opposite_growth": {"chemical_potentials_from_elements_at_0_K_eV": {"F": -1.09}, "in_equilibrium_with": ["F₂ gas at 1000 K and 1 bar"], "adds_to_formation_energy_eV": 4.66}, "unpaired_electrons": {"+1": 0, "0": 1, "-1": 0}, "capture_of_a_carrier": {"charge_before": 0, "captures": "hole", "zero_phonon_line_eV": 6.97, "relaxation_energy_eV": 2.11, "mean_phonon_energy_meV": 51, "huang_rhys_factor": 41.0, "classical_barrier_to_nonradiative_capture_eV": 2.79, "emission_peak_if_radiative_eV": 4.86, "emission_width_at_300_K_eV": 0.89}}, "ground_state": {"method": "r²SCAN", "program": "our DFT code", "energy_above_hull_meV_per_atom": 0, "magnetic_order": "none"}, "notes_on_the_results": {"notes": ["Aligned by the mean electrostatic potential, HSE06's valence-band top lies 1.12 eV below r²SCAN's, and its conduction-band bottom 0.31 eV above r²SCAN's, whose gap is 8.04 eV with the supercell's settings. Unless it is said below, a deep level stays put while those edges move, so its depth changes by that edge's shift.", "At a charge of +1, its 3 nearest Mg (at first 1.99 Å away) move about 0.25 Å outwards. At a charge of 0, with one unpaired electron and 55% of the atoms' spin on three Mg and one F, its 3 nearest Mg (at first 1.99 Å away) move by under 0.05 Å on average. At a charge of −1, its 3 nearest Mg (at first 1.99 Å away) move about 0.2 Å inwards.", "At a charge of 0 the defect can capture a hole from the valence-band top, which frees 6.97 eV. The atoms then move, by 3.2 amu^½ Å in mass-weighted distance, and give 2.11 eV to phonons, so the emission peaks at 4.86 eV. Of that relaxation, 0.68 eV is the correction for the cell's size, mostly for the ions' polarisation beyond it. The motion and its forces are only those within the cell. By the forces that set off that motion, the phonons' mean energy is 51 meV, and so the Huang–Rhys factor is 41. That makes the band 0.78 eV wide at half its height in the cold, and 0.89 eV at 300 K. The two states' parabolas cross 2.8 eV up, which is the classical barrier to capture without light. Any error in HSE06's gap passes into these energies. Stiff modes rule the phonons' mean energy, so the Huang–Rhys factor is a lower bound. The hole is taken from its band's edge, though by this method it first traps itself in this crystal, by 1.42 eV, which would lower the zero-phonon line by as much. In our tests in GaN, this method's emission peaks were 0.15 to 0.9 eV too low.", "F₂ is taken as no richer than at 1000 K and 1 bar, and all else is at 0 K. With the Fermi level less than 5.43 eV above the valence-band top its energy is below zero, so it would form until it had pushed the Fermi level back.", "HSE06 often makes so wide a gap too narrow, by a few tenths of an eV or, in the widest, by over 2 eV, so levels may lie further from one edge or both than is given, and one just inside the true gap may be missed. The edges' error also passes into the formation energies of charged states, and of those with a shallow or localised carrier.", "The remaining notes are on the crystal's structure and ground state.", "The crystal's relaxation began in space group Pnnm with 6 atoms in the primitive cell, and ended within 0.03 Å of the higher symmetry of space group P4_2/mnm."]}, "run_times": {"this_property": ["Our DFT code, r²SCAN single point (6 atoms, 128 k-points): 4 s on 4 vCPUs (AMD EPYC).", "Our DFT code, HSE06 single point with band energies (6 atoms, 108 k-points, bands at 2 k-points): 10 s on 16 vCPUs (AMD EPYC).", "Our DFT code, r²SCAN single point with band energies (6 atoms, 490 k-points, bands at 4 k-points): 8 s on 4 vCPUs (AMD EPYC).", "Our DFT code, r²SCAN DFPT Γ-point phonons, permittivity and Born charges with their ground state (6 atoms, 128 k-points, further k-points of its own for the field's response): 13 s on 4 vCPUs (AMD EPYC).", "pydefect, finite-size charge corrections, 7 runs: 1 to 2 s each on 4 vCPUs (AMD EPYC), summing to 13 s.", "Its runs, timed or not, include those on the perfect crystal, and any on an element, but not those behind its hull of competing phases."]}}